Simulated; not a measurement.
{"material": "Ag in Cu", "family": "solutes and stacking faults in copper", "design": {"metal": "Cu", "solute": "Ag"}, "subject": "A solute's effect on the intrinsic stacking fault of an fcc metal", "method": "The DFT code: r²SCAN with PAW at 420 eV and Gaussian smearing of 0.2 eV, extrapolated to none. Periodic stacks of six close-packed layers of four atoms, with and without an intrinsic fault, have their atoms relaxed in a fixed cell, on a mesh of 15×15×5 k-points, or 17×17×6 in Cu. A solute's volume comes from the stress in a cube of 108 atoms, which the learned potential PET-OMat relaxes first. It has 6×6×6 k-points, or 3×3×3 where a solute off centre leaves too little symmetry, which moved three solutes' volumes by 0.3 to 0.8 Å³. Solutes from Ti to Co, Nb to Ru and Ta to Os are given a starting spin. If PET-OMat finds that a rattle lowers any stack with the solute, all four start from its rattled minima. Those stacks, and the ones with spin in Ag or Au, have 11×11×4 k-points, or 13×13×5 in Cu. Those with Fe or Co have 9×9×3, which moved their unrelaxed slopes by under 0.2 mJ/m². They are also relaxed from four random fillings of that atom's d shell, and the lowest state counts.", "check_against_measurements": {"summary": "Six pure metals' faults were compared with the medians of electron microscopy's values (among them Cockayne 1971, Stobbs 1971, Jenkins 1972, Carter 1977, Mills 1989 and Balk 2001), and the ratio between two of them was about 30% off. Five solutes' slopes were 1.6 mJ/m² off for each at.%, against 2.7 for predicting no change: Sn in Ag (Ruff 1967), and in Cu, where ours were all steeper, Al (Carter 1977 and others), Mn (Phil. Mag. A 56, 161, 1987), Zn (Howie 1961) and Ge (J. Phys. Soc. Japan 18 Suppl. II, 118, 1963), the last two being single alloys of 8 to 10 at.% that we set against other studies' pure Cu. A sixth, Mg in Al (Kritzinger 1967), whose measured change is within its own error, was missed by 36. Those slopes took the pure metal as the zero. After tests in thicker stacks the third layer replaced it, and the same five are then 0.95 mJ/m² off, which is no fresh test. Differences between solutes were tested only within Cu, while nothing checks a solute in Au or the added volume.", "properties": {"slope of the stacking-fault energy": {"bar": "missed, with an error of 1.6 mJ/m² on five solutes in Cu and Ag, which is just at the bar and beats the 2.7 of predicting no change, though counting an imprecise measurement in Al would make both about 15, and the slope's zero has since been changed", "least_change_taken_as_resolved": "2.4 mJ/m² per at.%"}}}, "limits": "All is at 0 K. The solute takes the place of a metal atom and lies at random, so it doesn't gather at the fault, and whether it would dissolve or precipitate isn't tested. Each solute has six images of itself two bond lengths away in its layer, with their spins parallel. The third layer is the slope's zero, which leaves out whatever the solute does from afar, as by swelling the lattice. For six solutes in Cu, five of them picked since their third layer lay far from the pure metal's value, stacks of twelve layers gave slopes within 1.0 mJ/m² of these with their own farthest layer as the zero, and within 2.6 with the pure metal as the zero. All four slopes that were checked in Cu were 0.4 to 1.2 mJ/m² too negative, so the sign of a slope smaller than that is unsure. Lower states are sought only in the stacks with Fe or Co, from four other starts, which may miss one. Any other cell with spin starts from one state.", "values": [{"property": "volume that one dissolved atom adds", "value": 6.206, "unit": "Å³"}, {"property": "stacking-fault energy of the pure metal", "value": 51.074, "unit": "mJ/m²"}, {"property": "slope of the stacking-fault energy", "value": -1.001, "unit": "mJ/m² per at.%"}], "report": "Cu is fcc here, with a = 3.577 Å and a bulk modulus of 163 GPa.\nIn the grain, Ag (in place of one Cu, 12 neighbours at 2.59 Å and the next at 3.58) changes the volume by +6.21 Å³, or +54% of one Cu atom's. The learned potential PET-OMat relaxed that cell, and r²SCAN's forces on it were too small to ask for a further step.\nAt 0 K, the intrinsic stacking fault of pure Cu costs 51.1 mJ/m². With Ag as a quarter of the first, second or third layer from the fault, it costs 43.9, 50.5 or 53.5. In so thin a stack the solute's images can shift all three alike, so the third is taken as the zero. A random solution has the first two's differences from it on both sides of the fault, so each at.% changes the fault's energy by -1.00 mJ/m².", "cells": [{"cell": "clean grain", "dft_version": "0.2.0", "k_mesh": [6, 6, 6], "energy_eV": -716173.368090774, "stress_GPa": [[-0.0239, 0.0, -0.0], [0.0, -0.0239, -0.0], [-0.0, -0.0, -0.0239]], "total_site_moment_bohr_magnetons": 0.0, "start_made_by": "the ideal lattice", "start_angstrom": {"symbols": ["Cu", "Cu", "Cu", "Cu", "Cu", "Cu", "Cu", "Cu", "Cu", "Cu", "Cu", "Cu", "Cu", "Cu", "Cu", "Cu", "Cu", "Cu", "Cu", "Cu", "Cu", "Cu", "Cu", "Cu", "Cu", "Cu", "Cu", "Cu", "Cu", "Cu", "Cu", "Cu", "Cu", "Cu", "Cu", "Cu", "Cu", "Cu", "Cu", "Cu", "Cu", "Cu", "Cu", "Cu", "Cu", "Cu", "Cu", "Cu", "Cu", "Cu", "Cu", "Cu", "Cu", "Cu", "Cu", "Cu", "Cu", "Cu", "Cu", "Cu", "Cu", "Cu", "Cu", "Cu", "Cu", "Cu", "Cu", "Cu", "Cu", "Cu", "Cu", "Cu", "Cu", "Cu", "Cu", "Cu", "Cu", "Cu", "Cu", "Cu", "Cu", "Cu", "Cu", "Cu", "Cu", "Cu", "Cu", "Cu", "Cu", "Cu", "Cu", "Cu", "Cu", "Cu", "Cu", "Cu", "Cu", "Cu", "Cu", "Cu", "Cu", "Cu", "Cu", "Cu", "Cu", "Cu", "Cu", "Cu"], "cell": [[10.7304, 0.0, 0.0], [0.0, 10.7304, 0.0], [0.0, 0.0, 10.7304]], "positions": [[0.0, 0.0, 0.0], [0.0, 1.7884, 1.7884], [1.7884, 0.0, 1.7884], [1.7884, 1.7884, 0.0], [0.0, 0.0, 3.5768], [0.0, 1.7884, 5.3652], [1.7884, 0.0, 5.3652], [1.7884, 1.7884, 3.5768], [0.0, 0.0, 7.1536], [0.0, 1.7884, 8.942], [1.7884, 0.0, 8.942], [1.7884, 1.7884, 7.1536], [0.0, 3.5768, 0.0], [0.0, 5.3652, 1.7884], [1.7884, 3.5768, 1.7884], [1.7884, 5.3652, 0.0], [0.0, 3.5768, 3.5768], [0.0, 5.3652, 5.3652], [1.7884, 3.5768, 5.3652], [1.7884, 5.3652, 3.5768], [0.0, 3.5768, 7.1536], [0.0, 5.3652, 8.942], [1.7884, 3.5768, 8.942], [1.7884, 5.3652, 7.1536], [0.0, 7.1536, 0.0], [0.0, 8.942, 1.7884], [1.7884, 7.1536, 1.7884], [1.7884, 8.942, 0.0], [0.0, 7.1536, 3.5768], [0.0, 8.942, 5.3652], [1.7884, 7.1536, 5.3652], [1.7884, 8.942, 3.5768], [0.0, 7.1536, 7.1536], [0.0, 8.942, 8.942], [1.7884, 7.1536, 8.942], [1.7884, 8.942, 7.1536], [3.5768, 0.0, 0.0], [3.5768, 1.7884, 1.7884], [5.3652, 0.0, 1.7884], [5.3652, 1.7884, 0.0], [3.5768, 0.0, 3.5768], [3.5768, 1.7884, 5.3652], [5.3652, 0.0, 5.3652], [5.3652, 1.7884, 3.5768], [3.5768, 0.0, 7.1536], [3.5768, 1.7884, 8.942], [5.3652, 0.0, 8.942], [5.3652, 1.7884, 7.1536], [3.5768, 3.5768, 0.0], [3.5768, 5.3652, 1.7884], [5.3652, 3.5768, 1.7884], [5.3652, 5.3652, 0.0], [3.5768, 3.5768, 3.5768], [3.5768, 5.3652, 5.3652], [5.3652, 3.5768, 5.3652], [5.3652, 5.3652, 3.5768], [3.5768, 3.5768, 7.1536], [3.5768, 5.3652, 8.942], [5.3652, 3.5768, 8.942], [5.3652, 5.3652, 7.1536], [3.5768, 7.1536, 0.0], [3.5768, 8.942, 1.7884], [5.3652, 7.1536, 1.7884], [5.3652, 8.942, 0.0], [3.5768, 7.1536, 3.5768], [3.5768, 8.942, 5.3652], [5.3652, 7.1536, 5.3652], [5.3652, 8.942, 3.5768], [3.5768, 7.1536, 7.1536], [3.5768, 8.942, 8.942], [5.3652, 7.1536, 8.942], [5.3652, 8.942, 7.1536], [7.1536, 0.0, 0.0], [7.1536, 1.7884, 1.7884], [8.942, 0.0, 1.7884], [8.942, 1.7884, 0.0], [7.1536, 0.0, 3.5768], [7.1536, 1.7884, 5.3652], [8.942, 0.0, 5.3652], [8.942, 1.7884, 3.5768], [7.1536, 0.0, 7.1536], [7.1536, 1.7884, 8.942], [8.942, 0.0, 8.942], [8.942, 1.7884, 7.1536], [7.1536, 3.5768, 0.0], [7.1536, 5.3652, 1.7884], [8.942, 3.5768, 1.7884], [8.942, 5.3652, 0.0], [7.1536, 3.5768, 3.5768], [7.1536, 5.3652, 5.3652], [8.942, 3.5768, 5.3652], [8.942, 5.3652, 3.5768], [7.1536, 3.5768, 7.1536], [7.1536, 5.3652, 8.942], [8.942, 3.5768, 8.942], [8.942, 5.3652, 7.1536], [7.1536, 7.1536, 0.0], [7.1536, 8.942, 1.7884], [8.942, 7.1536, 1.7884], [8.942, 8.942, 0.0], [7.1536, 7.1536, 3.5768], [7.1536, 8.942, 5.3652], [8.942, 7.1536, 5.3652], [8.942, 8.942, 3.5768], [7.1536, 7.1536, 7.1536], [7.1536, 8.942, 8.942], [8.942, 7.1536, 8.942], [8.942, 8.942, 7.1536]]}, "relaxed_by_dft_angstrom": {"symbols": ["Cu", "Cu", "Cu", "Cu", "Cu", "Cu", "Cu", "Cu", "Cu", "Cu", "Cu", "Cu", "Cu", "Cu", "Cu", "Cu", "Cu", "Cu", "Cu", "Cu", "Cu", "Cu", "Cu", "Cu", "Cu", "Cu", "Cu", "Cu", "Cu", "Cu", "Cu", "Cu", "Cu", "Cu", "Cu", "Cu", "Cu", "Cu", "Cu", "Cu", "Cu", "Cu", "Cu", "Cu", "Cu", "Cu", "Cu", "Cu", "Cu", "Cu", "Cu", "Cu", "Cu", "Cu", "Cu", "Cu", "Cu", "Cu", "Cu", "Cu", "Cu", "Cu", "Cu", "Cu", "Cu", "Cu", "Cu", "Cu", "Cu", "Cu", "Cu", "Cu", "Cu", "Cu", "Cu", "Cu", "Cu", "Cu", "Cu", "Cu", "Cu", "Cu", "Cu", "Cu", "Cu", "Cu", "Cu", "Cu", "Cu", "Cu", "Cu", "Cu", "Cu", "Cu", "Cu", "Cu", "Cu", "Cu", "Cu", "Cu", "Cu", "Cu", "Cu", "Cu", "Cu", "Cu", "Cu", "Cu"], "cell": [[10.7304, 0.0, 0.0], [0.0, 10.7304, 0.0], [0.0, 0.0, 10.7304]], "positions": [[-0.0, -0.0, -0.0], [-0.0, 1.7884, 1.7884], [1.7884, -0.0, 1.7884], [1.7884, 1.7884, -0.0], [-0.0, -0.0, 3.5768], [-0.0, 1.7884, 5.3652], [1.7884, -0.0, 5.3652], [1.7884, 1.7884, 3.5768], [-0.0, -0.0, 7.1536], [-0.0, 1.7884, 8.942], [1.7884, -0.0, 8.942], [1.7884, 1.7884, 7.1536], [-0.0, 3.5768, -0.0], [-0.0, 5.3652, 1.7884], [1.7884, 3.5768, 1.7884], [1.7884, 5.3652, -0.0], [-0.0, 3.5768, 3.5768], [-0.0, 5.3652, 5.3652], [1.7884, 3.5768, 5.3652], [1.7884, 5.3652, 3.5768], [-0.0, 3.5768, 7.1536], [-0.0, 5.3652, 8.942], [1.7884, 3.5768, 8.942], [1.7884, 5.3652, 7.1536], [-0.0, 7.1536, -0.0], [-0.0, 8.942, 1.7884], [1.7884, 7.1536, 1.7884], [1.7884, 8.942, -0.0], [-0.0, 7.1536, 3.5768], [-0.0, 8.942, 5.3652], [1.7884, 7.1536, 5.3652], [1.7884, 8.942, 3.5768], [-0.0, 7.1536, 7.1536], [-0.0, 8.942, 8.942], [1.7884, 7.1536, 8.942], [1.7884, 8.942, 7.1536], [3.5768, -0.0, -0.0], [3.5768, 1.7884, 1.7884], [5.3652, -0.0, 1.7884], [5.3652, 1.7884, -0.0], [3.5768, -0.0, 3.5768], [3.5768, 1.7884, 5.3652], [5.3652, -0.0, 5.3652], [5.3652, 1.7884, 3.5768], [3.5768, -0.0, 7.1536], [3.5768, 1.7884, 8.942], [5.3652, -0.0, 8.942], [5.3652, 1.7884, 7.1536], [3.5768, 3.5768, -0.0], [3.5768, 5.3652, 1.7884], [5.3652, 3.5768, 1.7884], [5.3652, 5.3652, -0.0], [3.5768, 3.5768, 3.5768], [3.5768, 5.3652, 5.3652], [5.3652, 3.5768, 5.3652], [5.3652, 5.3652, 3.5768], [3.5768, 3.5768, 7.1536], [3.5768, 5.3652, 8.942], [5.3652, 3.5768, 8.942], [5.3652, 5.3652, 7.1536], [3.5768, 7.1536, -0.0], [3.5768, 8.942, 1.7884], [5.3652, 7.1536, 1.7884], [5.3652, 8.942, -0.0], [3.5768, 7.1536, 3.5768], [3.5768, 8.942, 5.3652], [5.3652, 7.1536, 5.3652], [5.3652, 8.942, 3.5768], [3.5768, 7.1536, 7.1536], [3.5768, 8.942, 8.942], [5.3652, 7.1536, 8.942], [5.3652, 8.942, 7.1536], [7.1536, -0.0, -0.0], [7.1536, 1.7884, 1.7884], [8.942, -0.0, 1.7884], [8.942, 1.7884, -0.0], [7.1536, -0.0, 3.5768], [7.1536, 1.7884, 5.3652], [8.942, -0.0, 5.3652], [8.942, 1.7884, 3.5768], [7.1536, -0.0, 7.1536], [7.1536, 1.7884, 8.942], [8.942, -0.0, 8.942], [8.942, 1.7884, 7.1536], [7.1536, 3.5768, -0.0], [7.1536, 5.3652, 1.7884], [8.942, 3.5768, 1.7884], [8.942, 5.3652, -0.0], [7.1536, 3.5768, 3.5768], [7.1536, 5.3652, 5.3652], [8.942, 3.5768, 5.3652], [8.942, 5.3652, 3.5768], [7.1536, 3.5768, 7.1536], [7.1536, 5.3652, 8.942], [8.942, 3.5768, 8.942], [8.942, 5.3652, 7.1536], [7.1536, 7.1536, -0.0], [7.1536, 8.942, 1.7884], [8.942, 7.1536, 1.7884], [8.942, 8.942, -0.0], [7.1536, 7.1536, 3.5768], [7.1536, 8.942, 5.3652], [8.942, 7.1536, 5.3652], [8.942, 8.942, 3.5768], [7.1536, 7.1536, 7.1536], [7.1536, 8.942, 8.942], [8.942, 7.1536, 8.942], [8.942, 8.942, 7.1536]]}}, {"cell": "grain with one Ag", "site": "in place of one Cu, 12 neighbours at 2.59 Å and the next at 3.58", "energy_from_the_grain_eV": 0.0, "dft_version": "0.2.0", "k_mesh": [6, 6, 6], "energy_eV": -717145.5183315836, "stress_GPa": [[-0.8437, 0.0, -0.0], [0.0, -0.8437, -0.0], [-0.0, -0.0, -0.8437]], "total_site_moment_bohr_magnetons": 0.0, "start_made_by": "relaxation in the learned potential PET-OMat", "start_angstrom": {"symbols": ["Ag", "Cu", "Cu", "Cu", "Cu", "Cu", "Cu", "Cu", "Cu", "Cu", "Cu", "Cu", "Cu", "Cu", "Cu", "Cu", "Cu", "Cu", "Cu", "Cu", "Cu", "Cu", "Cu", "Cu", "Cu", "Cu", "Cu", "Cu", "Cu", "Cu", "Cu", "Cu", "Cu", "Cu", "Cu", "Cu", "Cu", "Cu", "Cu", "Cu", "Cu", "Cu", "Cu", "Cu", "Cu", "Cu", "Cu", "Cu", "Cu", "Cu", "Cu", "Cu", "Cu", "Cu", "Cu", "Cu", "Cu", "Cu", "Cu", "Cu", "Cu", "Cu", "Cu", "Cu", "Cu", "Cu", "Cu", "Cu", "Cu", "Cu", "Cu", "Cu", "Cu", "Cu", "Cu", "Cu", "Cu", "Cu", "Cu", "Cu", "Cu", "Cu", "Cu", "Cu", "Cu", "Cu", "Cu", "Cu", "Cu", "Cu", "Cu", "Cu", "Cu", "Cu", "Cu", "Cu", "Cu", "Cu", "Cu", "Cu", "Cu", "Cu", "Cu", "Cu", "Cu", "Cu", "Cu", "Cu"], "cell": [[10.7304, 0.0, 0.0], [0.0, 10.7304, 0.0], [0.0, 0.0, 10.7304]], "positions": [[0.001142, 0.002503, 0.005775], [0.001142, 1.834208, 1.83748], [1.832847, 0.002503, 1.83748], [1.832847, 1.834208, 0.005775], [0.001142, 0.002503, 3.581055], [0.001142, 1.791945, 5.370975], [1.790583, 0.002503, 5.370975], [1.796264, 1.797626, 3.593205], [0.001142, 0.002503, 7.160895], [0.001142, 1.834208, 8.90447], [1.832847, 0.002503, 8.90447], [1.796264, 1.797626, 7.148745], [0.001142, 3.577783, 0.005775], [0.001142, 5.367703, 1.795217], [1.796264, 3.589933, 1.800898], [1.790583, 5.367703, 0.005775], [0.001142, 3.59197, 3.595242], [0.001142, 5.367703, 5.370975], [1.793527, 3.583275, 5.370975], [1.793527, 5.367703, 3.586547], [0.001142, 3.59197, 7.146708], [0.001142, 5.367703, 8.946734], [1.796264, 3.589933, 8.941052], [1.793527, 5.367703, 7.155403], [0.001142, 7.157623, 0.005775], [0.001142, 8.901198, 1.83748], [1.796264, 7.145473, 1.800898], [1.832847, 8.901198, 0.005775], [0.001142, 7.143436, 3.595242], [0.001142, 8.943462, 5.370975], [1.793527, 7.152131, 5.370975], [1.796264, 8.93778, 3.593205], [0.001142, 7.143436, 7.146708], [0.001142, 8.901198, 8.90447], [1.796264, 7.145473, 8.941052], [1.796264, 8.93778, 7.148745], [3.576421, 0.002503, 0.005775], [3.588572, 1.797626, 1.800898], [5.366342, 0.002503, 1.795217], [5.366342, 1.791945, 0.005775], [3.590608, 0.002503, 3.595242], [3.581914, 1.794889, 5.370975], [5.366342, 0.002503, 5.370975], [5.366342, 1.794889, 3.586547], [3.590608, 0.002503, 7.146708], [3.588572, 1.797626, 8.941052], [5.366342, 0.002503, 8.946734], [5.366342, 1.794889, 7.155403], [3.590608, 3.59197, 0.005775], [3.581914, 5.367703, 1.798161], [5.366342, 3.583275, 1.798161], [5.366342, 5.367703, 0.005775], [3.581438, 3.5828, 3.586072], [3.580747, 5.367703, 5.370975], [5.366342, 3.582109, 5.370975], [5.366342, 5.367703, 3.585381], [3.581438, 3.5828, 7.155878], [3.581914, 5.367703, 8.943789], [5.366342, 3.583275, 8.943789], [5.366342, 5.367703, 7.156569], [3.590608, 7.143436, 0.005775], [3.588572, 8.93778, 1.800898], [5.366342, 7.152131, 1.798161], [5.366342, 8.943462, 0.005775], [3.581438, 7.152606, 3.586072], [3.581914, 8.940517, 5.370975], [5.366342, 7.153297, 5.370975], [5.366342, 8.940517, 3.586547], [3.581438, 7.152606, 7.155878], [3.588572, 8.93778, 8.941052], [5.366342, 7.152131, 8.943789], [5.366342, 8.940517, 7.155403], [7.156262, 0.002503, 0.005775], [7.144111, 1.797626, 1.800898], [8.899836, 0.002503, 1.83748], [8.899836, 1.834208, 0.005775], [7.142075, 0.002503, 3.595242], [7.150769, 1.794889, 5.370975], [8.9421, 0.002503, 5.370975], [8.936419, 1.797626, 3.593205], [7.142075, 0.002503, 7.146708], [7.144111, 1.797626, 8.941052], [8.899836, 0.002503, 8.90447], [8.936419, 1.797626, 7.148745], [7.142075, 3.59197, 0.005775], [7.150769, 5.367703, 1.798161], [8.936419, 3.589933, 1.800898], [8.9421, 5.367703, 0.005775], [7.151245, 3.5828, 3.586072], [7.151936, 5.367703, 5.370975], [8.939156, 3.583275, 5.370975], [8.939156, 5.367703, 3.586547], [7.151245, 3.5828, 7.155878], [7.150769, 5.367703, 8.943789], [8.936419, 3.589933, 8.941052], [8.939156, 5.367703, 7.155403], [7.142075, 7.143436, 0.005775], [7.144111, 8.93778, 1.800898], [8.936419, 7.145473, 1.800898], [8.899836, 8.901198, 0.005775], [7.151245, 7.152606, 3.586072], [7.150769, 8.940517, 5.370975], [8.939156, 7.152131, 5.370975], [8.936419, 8.93778, 3.593205], [7.151245, 7.152606, 7.155878], [7.144111, 8.93778, 8.941052], [8.936419, 7.145473, 8.941052], [8.936419, 8.93778, 7.148745]]}, "relaxed_by_dft_angstrom": {"symbols": ["Ag", "Cu", "Cu", "Cu", "Cu", "Cu", "Cu", "Cu", "Cu", "Cu", "Cu", "Cu", "Cu", "Cu", "Cu", "Cu", "Cu", "Cu", "Cu", "Cu", "Cu", "Cu", "Cu", "Cu", "Cu", "Cu", "Cu", "Cu", "Cu", "Cu", "Cu", "Cu", "Cu", "Cu", "Cu", "Cu", "Cu", "Cu", "Cu", "Cu", "Cu", "Cu", "Cu", "Cu", "Cu", "Cu", "Cu", "Cu", "Cu", "Cu", "Cu", "Cu", "Cu", "Cu", "Cu", "Cu", "Cu", "Cu", "Cu", "Cu", "Cu", "Cu", "Cu", "Cu", "Cu", "Cu", "Cu", "Cu", "Cu", "Cu", "Cu", "Cu", "Cu", "Cu", "Cu", "Cu", "Cu", "Cu", "Cu", "Cu", "Cu", "Cu", "Cu", "Cu", "Cu", "Cu", "Cu", "Cu", "Cu", "Cu", "Cu", "Cu", "Cu", "Cu", "Cu", "Cu", "Cu", "Cu", "Cu", "Cu", "Cu", "Cu", "Cu", "Cu", "Cu", "Cu", "Cu", "Cu"], "cell": [[10.7304, 0.0, 0.0], [0.0, 10.7304, 0.0], [0.0, 0.0, 10.7304]], "positions": [[0.001142, 0.002503, 0.005775], [0.001142, 1.834208, 1.83748], [1.832847, 0.002503, 1.83748], [1.832847, 1.834208, 0.005775], [0.001142, 0.002503, 3.581055], [0.001142, 1.791945, 5.370975], [1.790583, 0.002503, 5.370975], [1.796265, 1.797626, 3.593205], [0.001142, 0.002503, 7.160895], [0.001142, 1.834208, 8.90447], [1.832847, 0.002503, 8.90447], [1.796265, 1.797626, 7.148745], [0.001142, 3.577783, 0.005775], [0.001142, 5.367703, 1.795217], [1.796265, 3.589933, 1.800898], [1.790583, 5.367703, 0.005775], [0.001142, 3.59197, 3.595242], [0.001142, 5.367703, 5.370975], [1.793528, 3.583275, 5.370975], [1.793528, 5.367703, 3.586547], [0.001142, 3.59197, 7.146708], [0.001142, 5.367703, 8.946734], [1.796265, 3.589933, 8.941052], [1.793528, 5.367703, 7.155403], [0.001142, 7.157623, 0.005775], [0.001142, 8.901198, 1.83748], [1.796265, 7.145473, 1.800898], [1.832847, 8.901198, 0.005775], [0.001142, 7.143436, 3.595242], [0.001142, 8.943462, 5.370975], [1.793528, 7.152131, 5.370975], [1.796265, 8.93778, 3.593205], [0.001142, 7.143436, 7.146708], [0.001142, 8.901198, 8.90447], [1.796265, 7.145473, 8.941052], [1.796265, 8.93778, 7.148745], [3.576422, 0.002503, 0.005775], [3.588572, 1.797626, 1.800898], [5.366342, 0.002503, 1.795217], [5.366342, 1.791945, 0.005775], [3.590608, 0.002503, 3.595242], [3.581914, 1.794889, 5.370975], [5.366342, 0.002503, 5.370975], [5.366342, 1.794889, 3.586547], [3.590608, 0.002503, 7.146708], [3.588572, 1.797626, 8.941052], [5.366342, 0.002503, 8.946734], [5.366342, 1.794889, 7.155403], [3.590608, 3.59197, 0.005775], [3.581914, 5.367703, 1.798161], [5.366342, 3.583275, 1.798161], [5.366342, 5.367703, 0.005775], [3.581438, 3.5828, 3.586072], [3.580748, 5.367703, 5.370975], [5.366342, 3.582109, 5.370975], [5.366342, 5.367703, 3.585381], [3.581438, 3.5828, 7.155878], [3.581914, 5.367703, 8.943789], [5.366342, 3.583275, 8.943789], [5.366342, 5.367703, 7.156569], [3.590608, 7.143436, 0.005775], [3.588572, 8.93778, 1.800898], [5.366342, 7.152131, 1.798161], [5.366342, 8.943462, 0.005775], [3.581438, 7.152606, 3.586072], [3.581914, 8.940517, 5.370975], [5.366342, 7.153297, 5.370975], [5.366342, 8.940517, 3.586547], [3.581438, 7.152606, 7.155878], [3.588572, 8.93778, 8.941052], [5.366342, 7.152131, 8.943789], [5.366342, 8.940517, 7.155403], [7.156262, 0.002503, 0.005775], [7.144111, 1.797626, 1.800898], [8.899836, 0.002503, 1.83748], [8.899836, 1.834208, 0.005775], [7.142075, 0.002503, 3.595242], [7.15077, 1.794889, 5.370975], [8.9421, 0.002503, 5.370975], [8.936419, 1.797626, 3.593205], [7.142075, 0.002503, 7.146708], [7.144111, 1.797626, 8.941052], [8.899836, 0.002503, 8.90447], [8.936419, 1.797626, 7.148745], [7.142075, 3.59197, 0.005775], [7.15077, 5.367703, 1.798161], [8.936419, 3.589933, 1.800898], [8.9421, 5.367703, 0.005775], [7.151245, 3.5828, 3.586072], [7.151936, 5.367703, 5.370975], [8.939156, 3.583275, 5.370975], [8.939156, 5.367703, 3.586547], [7.151245, 3.5828, 7.155878], [7.15077, 5.367703, 8.943789], [8.936419, 3.589933, 8.941052], [8.939156, 5.367703, 7.155403], [7.142075, 7.143436, 0.005775], [7.144111, 8.93778, 1.800898], [8.936419, 7.145473, 1.800898], [8.899836, 8.901198, 0.005775], [7.151245, 7.152606, 3.586072], [7.15077, 8.940517, 5.370975], [8.939156, 7.152131, 5.370975], [8.936419, 8.93778, 3.593205], [7.151245, 7.152606, 7.155878], [7.144111, 8.93778, 8.941052], [8.936419, 7.145473, 8.941052], [8.936419, 8.93778, 7.148745]]}}, {"cell": "close-packed stack, pure, with no fault", "dft_version": "0.2.0", "k_mesh": [17, 17, 6], "energy_eV": -159149.63501118048, "stress_GPa": [[0.0188, -0.0, 0.0], [-0.0, 0.0188, -0.0], [0.0, -0.0, -0.026]], "total_site_moment_bohr_magnetons": 0.0, "start_made_by": "the ideal lattice", "start_angstrom": {"symbols": ["Cu", "Cu", "Cu", "Cu", "Cu", "Cu", "Cu", "Cu", "Cu", "Cu", "Cu", "Cu", "Cu", "Cu", "Cu", "Cu", "Cu", "Cu", "Cu", "Cu", "Cu", "Cu", "Cu", "Cu"], "cell": [[5.058642, -0.0, 0.0], [2.529321, 4.380912, 0.0], [0.0, -0.0, 12.391091]], "positions": [[0.0, 0.0, 0.0], [1.26466, 2.190456, 0.0], [2.529321, -0.0, 0.0], [3.793981, 2.190456, 0.0], [1.26466, 0.730152, 2.065182], [2.529321, 2.920608, 2.065182], [3.793981, 0.730152, 2.065182], [5.058642, 2.920608, 2.065182], [2.529321, 1.460304, 4.130364], [3.793981, 3.65076, 4.130364], [5.058642, 1.460304, 4.130364], [6.323302, 3.65076, 4.130364], [3.793981, 2.190456, 6.195546], [2.529321, -0.0, 6.195546], [1.26466, 2.190456, 6.195546], [0.0, -0.0, 6.195546], [5.058642, 2.920608, 8.260728], [3.793981, 0.730152, 8.260728], [2.529321, 2.920608, 8.260728], [1.26466, 0.730152, 8.260728], [6.323302, 3.65076, 10.32591], [5.058642, 1.460304, 10.32591], [3.793981, 3.65076, 10.32591], [2.529321, 1.460304, 10.32591]]}, "relaxed_by_dft_angstrom": {"symbols": ["Cu", "Cu", "Cu", "Cu", "Cu", "Cu", "Cu", "Cu", "Cu", "Cu", "Cu", "Cu", "Cu", "Cu", "Cu", "Cu", "Cu", "Cu", "Cu", "Cu", "Cu", "Cu", "Cu", "Cu"], "cell": [[5.058642, 0.0, 0.0], [2.529321, 4.380912, 0.0], [0.0, 0.0, 12.391091]], "positions": [[-0.0, -0.0, 0.0], [1.26466, 2.190456, 0.0], [2.529321, -0.0, 0.0], [3.793981, 2.190456, 0.0], [1.26466, 0.730152, 2.065182], [2.529321, 2.920608, 2.065182], [3.793981, 0.730152, 2.065182], [5.058642, 2.920608, 2.065182], [2.529321, 1.460304, 4.130364], [3.793981, 3.65076, 4.130364], [5.058642, 1.460304, 4.130364], [6.323302, 3.65076, 4.130364], [3.793981, 2.190456, 6.195546], [2.529321, -0.0, 6.195546], [1.26466, 2.190456, 6.195546], [-0.0, -0.0, 6.195546], [5.058642, 2.920608, 8.260728], [3.793981, 0.730152, 8.260728], [2.529321, 2.920608, 8.260728], [1.26466, 0.730152, 8.260728], [6.323302, 3.65076, 10.32591], [5.058642, 1.460304, 10.32591], [3.793981, 3.65076, 10.32591], [2.529321, 1.460304, 10.32591]]}}, {"cell": "close-packed stack, pure, with a fault", "dft_version": "0.2.0", "k_mesh": [17, 17, 6], "energy_eV": -159149.56436518327, "stress_GPa": [[0.0863, -0.001, 0.0045], [-0.001, 0.0851, -0.0026], [0.0045, -0.0026, -0.3107]], "total_site_moment_bohr_magnetons": 0.0, "start_made_by": "the ideal lattice", "start_angstrom": {"symbols": ["Cu", "Cu", "Cu", "Cu", "Cu", "Cu", "Cu", "Cu", "Cu", "Cu", "Cu", "Cu", "Cu", "Cu", "Cu", "Cu", "Cu", "Cu", "Cu", "Cu", "Cu", "Cu", "Cu", "Cu"], "cell": [[5.058642, -0.0, 0.0], [2.529321, 4.380912, 0.0], [-1.26466, 0.730152, 12.391091]], "positions": [[0.0, 0.0, 0.0], [1.26466, 2.190456, 0.0], [2.529321, -0.0, 0.0], [3.793981, 2.190456, 0.0], [1.26466, 0.730152, 2.065182], [2.529321, 2.920608, 2.065182], [3.793981, 0.730152, 2.065182], [5.058642, 2.920608, 2.065182], [2.529321, 1.460304, 4.130364], [3.793981, 3.65076, 4.130364], [5.058642, 1.460304, 4.130364], [6.323302, 3.65076, 4.130364], [3.793981, 2.190456, 6.195546], [5.058642, 4.380912, 6.195546], [1.26466, 2.190456, 6.195546], [2.529321, 4.380912, 6.195546], [5.058642, 2.920608, 8.260728], [3.793981, 0.730152, 8.260728], [2.529321, 2.920608, 8.260728], [1.26466, 0.730152, 8.260728], [1.26466, 3.65076, 10.32591], [0.0, 1.460304, 10.32591], [3.793981, 3.65076, 10.32591], [2.529321, 1.460304, 10.32591]]}, "relaxed_by_dft_angstrom": {"symbols": ["Cu", "Cu", "Cu", "Cu", "Cu", "Cu", "Cu", "Cu", "Cu", "Cu", "Cu", "Cu", "Cu", "Cu", "Cu", "Cu", "Cu", "Cu", "Cu", "Cu", "Cu", "Cu", "Cu", "Cu"], "cell": [[5.058642, 0.0, 0.0], [2.529321, 4.380912, 0.0], [-1.26466, 0.730152, 12.391091]], "positions": [[2.9e-05, -1.7e-05, 0.003569], [1.264689, 2.190439, 0.003569], [2.52935, -1.7e-05, 0.003569], [3.79401, 2.190439, 0.003569], [1.264682, 0.730139, 2.069665], [2.529342, 2.920595, 2.069665], [3.794003, 0.730139, 2.069665], [5.058663, 2.920595, 2.069665], [2.52933, 1.460299, 4.131481], [3.793991, 3.650755, 4.131481], [5.058651, 1.460299, 4.131481], [6.323312, 3.650755, 4.131481], [3.793972, 2.190461, 6.194429], [5.058632, 4.380917, 6.194429], [1.264651, 2.190461, 6.194429], [2.529311, 4.380917, 6.194429], [5.05862, 2.920621, 8.256245], [3.79396, 0.730165, 8.256245], [2.529299, 2.920621, 8.256245], [1.264639, 0.730165, 8.256245], [1.264631, 3.650777, 10.322341], [-2.9e-05, 1.460321, 10.322341], [3.793952, 3.650777, 10.322341], [2.529292, 1.460321, 10.322341]]}}, {"cell": "close-packed stack, one Ag, with no fault", "dft_version": "0.2.0", "k_mesh": [17, 17, 6], "energy_eV": -160121.75288909322, "stress_GPa": [[-0.0909, 0.0, -0.0], [0.0, -0.0909, -0.0], [-0.0, -0.0, 0.1399]], "total_site_moment_bohr_magnetons": 0.0, "start_made_by": "the ideal lattice", "start_angstrom": {"symbols": ["Ag", "Cu", "Cu", "Cu", "Cu", "Cu", "Cu", "Cu", "Cu", "Cu", "Cu", "Cu", "Cu", "Cu", "Cu", "Cu", "Cu", "Cu", "Cu", "Cu", "Cu", "Cu", "Cu", "Cu"], "cell": [[5.096826, -0.0, 0.0], [2.548413, 4.413981, 0.0], [0.0, 0.0, 12.484622]], "positions": [[0.0, 0.0, 0.0], [1.274206, 2.20699, 0.0], [2.548413, -0.0, 0.0], [3.822619, 2.20699, 0.0], [1.274206, 0.735663, 2.08077], [2.548413, 2.942654, 2.08077], [3.822619, 0.735663, 2.08077], [5.096826, 2.942654, 2.08077], [2.548413, 1.471327, 4.161541], [3.822619, 3.678317, 4.161541], [5.096826, 1.471327, 4.161541], [6.371032, 3.678317, 4.161541], [3.822619, 2.20699, 6.242311], [2.548413, 0.0, 6.242311], [1.274206, 2.20699, 6.242311], [0.0, 0.0, 6.242311], [5.096826, 2.942654, 8.323081], [3.822619, 0.735663, 8.323081], [2.548413, 2.942654, 8.323081], [1.274206, 0.735663, 8.323081], [6.371032, 3.678317, 10.403852], [5.096826, 1.471327, 10.403852], [3.822619, 3.678317, 10.403852], [2.548413, 1.471327, 10.403852]]}, "relaxed_by_dft_angstrom": {"symbols": ["Ag", "Cu", "Cu", "Cu", "Cu", "Cu", "Cu", "Cu", "Cu", "Cu", "Cu", "Cu", "Cu", "Cu", "Cu", "Cu", "Cu", "Cu", "Cu", "Cu", "Cu", "Cu", "Cu", "Cu"], "cell": [[5.096826, 0.0, 0.0], [2.548413, 4.413981, 0.0], [0.0, 0.0, 12.484622]], "positions": [[-0.0, -0.0, 0.0], [1.274206, 2.20699, 0.0], [2.548413, -0.0, -0.0], [3.822619, 2.20699, 0.0], [1.29411, 0.747155, 2.149782], [2.548413, 2.919671, 2.149782], [3.802716, 0.747155, 2.149782], [5.096826, 2.942654, 2.086995], [2.548413, 1.471327, 4.203373], [3.825828, 3.676465, 4.181899], [5.096826, 1.475032, 4.181899], [6.367824, 3.676465, 4.181899], [3.822619, 2.20699, 6.242311], [2.548413, -0.0, 6.242311], [1.274206, 2.20699, 6.242311], [-0.0, -0.0, 6.242311], [5.096826, 2.942654, 8.281249], [3.819411, 0.737516, 8.302723], [2.548413, 2.938949, 8.302723], [1.277415, 0.737516, 8.302723], [6.351129, 3.666826, 10.33484], [5.096826, 1.494309, 10.33484], [3.842523, 3.666826, 10.33484], [2.548413, 1.471327, 10.397627]]}}, {"cell": "close-packed stack, one Ag in layer 1 from a fault", "dft_version": "0.2.0", "k_mesh": [17, 17, 6], "energy_eV": -160121.69129786736, "stress_GPa": [[-0.024, -0.0005, 0.0073], [-0.0005, -0.0246, -0.0042], [0.0073, -0.0042, -0.1303]], "total_site_moment_bohr_magnetons": 0.0, "start_made_by": "the ideal lattice", "start_angstrom": {"symbols": ["Ag", "Cu", "Cu", "Cu", "Cu", "Cu", "Cu", "Cu", "Cu", "Cu", "Cu", "Cu", "Cu", "Cu", "Cu", "Cu", "Cu", "Cu", "Cu", "Cu", "Cu", "Cu", "Cu", "Cu"], "cell": [[5.096826, -0.0, 0.0], [2.548413, 4.413981, 0.0], [-1.274206, 0.735663, 12.484622]], "positions": [[0.0, 0.0, 0.0], [1.274206, 2.20699, 0.0], [2.548413, -0.0, 0.0], [3.822619, 2.20699, 0.0], [1.274206, 0.735663, 2.08077], [2.548413, 2.942654, 2.08077], [3.822619, 0.735663, 2.08077], [5.096826, 2.942654, 2.08077], [2.548413, 1.471327, 4.161541], [3.822619, 3.678317, 4.161541], [5.096826, 1.471327, 4.161541], [6.371032, 3.678317, 4.161541], [3.822619, 2.20699, 6.242311], [5.096826, 4.413981, 6.242311], [1.274206, 2.20699, 6.242311], [2.548413, 4.413981, 6.242311], [5.096826, 2.942654, 8.323081], [3.822619, 0.735663, 8.323081], [2.548413, 2.942654, 8.323081], [1.274206, 0.735663, 8.323081], [1.274206, 3.678317, 10.403852], [-0.0, 1.471327, 10.403852], [3.822619, 3.678317, 10.403852], [2.548413, 1.471327, 10.403852]]}, "relaxed_by_dft_angstrom": {"symbols": ["Ag", "Cu", "Cu", "Cu", "Cu", "Cu", "Cu", "Cu", "Cu", "Cu", "Cu", "Cu", "Cu", "Cu", "Cu", "Cu", "Cu", "Cu", "Cu", "Cu", "Cu", "Cu", "Cu", "Cu"], "cell": [[5.096826, 0.0, 0.0], [2.548413, 4.413981, 0.0], [-1.274206, 0.735663, 12.484622]], "positions": [[-0.000197, 0.000114, 0.004386], [1.279709, 2.203814, 0.003171], [2.548351, 0.006453, 0.002884], [3.816999, 2.203817, 0.002884], [1.294031, 0.747096, 2.153957], [2.548424, 2.919769, 2.153957], [3.802666, 0.747183, 2.15405], [5.096709, 2.942721, 2.087293], [2.548122, 1.471494, 4.206613], [3.827099, 3.675731, 4.181329], [5.096972, 1.476629, 4.181521], [6.366513, 3.67554, 4.181521], [3.82444, 2.207914, 6.242793], [5.096936, 4.411942, 6.242793], [1.272393, 2.208037, 6.24584], [2.548317, 4.414036, 6.233562], [5.091521, 2.945716, 8.295719], [3.823448, 0.735185, 8.293263], [2.553593, 2.946584, 8.293111], [1.273392, 0.729212, 8.293111], [1.274444, 3.657613, 10.332837], [0.018048, 1.481473, 10.332837], [3.822785, 3.678222, 10.39537], [2.530843, 1.481471, 10.331421]]}}, {"cell": "close-packed stack, one Ag in layer 2 from a fault", "dft_version": "0.2.0", "k_mesh": [17, 17, 6], "energy_eV": -160121.6819196985, "stress_GPa": [[-0.0231, -0.0001, 0.0074], [-0.0001, -0.0232, -0.0043], [0.0074, -0.0043, -0.15]], "total_site_moment_bohr_magnetons": 0.0, "start_made_by": "the ideal lattice", "start_angstrom": {"symbols": ["Cu", "Cu", "Cu", "Cu", "Ag", "Cu", "Cu", "Cu", "Cu", "Cu", "Cu", "Cu", "Cu", "Cu", "Cu", "Cu", "Cu", "Cu", "Cu", "Cu", "Cu", "Cu", "Cu", "Cu"], "cell": [[5.096826, -0.0, 0.0], [2.548413, 4.413981, 0.0], [-1.274206, 0.735663, 12.484622]], "positions": [[0.0, 0.0, 0.0], [1.274206, 2.20699, 0.0], [2.548413, -0.0, 0.0], [3.822619, 2.20699, 0.0], [1.274206, 0.735663, 2.08077], [2.548413, 2.942654, 2.08077], [3.822619, 0.735663, 2.08077], [5.096826, 2.942654, 2.08077], [2.548413, 1.471327, 4.161541], [3.822619, 3.678317, 4.161541], [5.096826, 1.471327, 4.161541], [6.371032, 3.678317, 4.161541], [3.822619, 2.20699, 6.242311], [5.096826, 4.413981, 6.242311], [1.274206, 2.20699, 6.242311], [2.548413, 4.413981, 6.242311], [5.096826, 2.942654, 8.323081], [3.822619, 0.735663, 8.323081], [2.548413, 2.942654, 8.323081], [1.274206, 0.735663, 8.323081], [1.274206, 3.678317, 10.403852], [-0.0, 1.471327, 10.403852], [3.822619, 3.678317, 10.403852], [2.548413, 1.471327, 10.403852]]}, "relaxed_by_dft_angstrom": {"symbols": ["Cu", "Cu", "Cu", "Cu", "Ag", "Cu", "Cu", "Cu", "Cu", "Cu", "Cu", "Cu", "Cu", "Cu", "Cu", "Cu", "Cu", "Cu", "Cu", "Cu", "Cu", "Cu", "Cu", "Cu"], "cell": [[5.096826, 0.0, 0.0], [2.548413, 4.413981, 0.0], [-1.274206, 0.735663, 12.484622]], "positions": [[-0.018041, -0.01001, -0.06423], [1.273854, 2.227618, -0.06423], [2.566458, -0.010419, -0.063937], [3.822834, 2.206867, -0.004461], [1.274254, 0.735636, 2.086304], [2.548813, 2.942423, 2.084377], [3.822636, 0.736117, 2.08439], [5.096442, 2.942413, 2.08439], [2.568133, 1.482599, 4.23137], [3.822718, 3.655603, 4.23137], [5.076979, 1.482785, 4.230699], [6.370905, 3.678391, 4.166902], [3.822966, 2.20679, 6.284096], [5.101014, 4.411563, 6.261374], [1.273828, 2.211686, 6.259941], [2.544157, 4.41196, 6.259941], [5.098595, 2.943598, 8.321973], [3.822686, 0.733659, 8.321973], [2.546624, 2.943687, 8.318614], [1.274135, 0.735704, 8.313218], [1.279084, 3.675501, 10.377168], [0.000747, 1.470895, 10.375648], [3.817945, 3.676334, 10.374665], [2.547793, 1.476366, 10.374665]]}}, {"cell": "close-packed stack, one Ag in layer 3 from a fault", "dft_version": "0.2.0", "k_mesh": [17, 17, 6], "energy_eV": -160121.67781981878, "stress_GPa": [[-0.0236, 0.0002, 0.0075], [0.0002, -0.0234, -0.0043], [0.0075, -0.0043, -0.1486]], "total_site_moment_bohr_magnetons": 0.0, "start_made_by": "the ideal lattice", "start_angstrom": {"symbols": ["Cu", "Cu", "Cu", "Cu", "Cu", "Cu", "Cu", "Cu", "Ag", "Cu", "Cu", "Cu", "Cu", "Cu", "Cu", "Cu", "Cu", "Cu", "Cu", "Cu", "Cu", "Cu", "Cu", "Cu"], "cell": [[5.096826, -0.0, 0.0], [2.548413, 4.413981, 0.0], [-1.274206, 0.735663, 12.484622]], "positions": [[0.0, 0.0, 0.0], [1.274206, 2.20699, 0.0], [2.548413, -0.0, 0.0], [3.822619, 2.20699, 0.0], [1.274206, 0.735663, 2.08077], [2.548413, 2.942654, 2.08077], [3.822619, 0.735663, 2.08077], [5.096826, 2.942654, 2.08077], [2.548413, 1.471327, 4.161541], [3.822619, 3.678317, 4.161541], [5.096826, 1.471327, 4.161541], [6.371032, 3.678317, 4.161541], [3.822619, 2.20699, 6.242311], [5.096826, 4.413981, 6.242311], [1.274206, 2.20699, 6.242311], [2.548413, 4.413981, 6.242311], [5.096826, 2.942654, 8.323081], [3.822619, 0.735663, 8.323081], [2.548413, 2.942654, 8.323081], [1.274206, 0.735663, 8.323081], [1.274206, 3.678317, 10.403852], [-0.0, 1.471327, 10.403852], [3.822619, 3.678317, 10.403852], [2.548413, 1.471327, 10.403852]]}, "relaxed_by_dft_angstrom": {"symbols": ["Cu", "Cu", "Cu", "Cu", "Cu", "Cu", "Cu", "Cu", "Ag", "Cu", "Cu", "Cu", "Cu", "Cu", "Cu", "Cu", "Cu", "Cu", "Cu", "Cu", "Cu", "Cu", "Cu", "Cu"], "cell": [[5.096826, 0.0, 0.0], [2.548413, 4.413981, 0.0], [-1.274206, 0.735663, 12.484622]], "positions": [[-0.000873, 0.000504, -0.038279], [1.270534, 2.209111, -0.016181], [2.54902, -0.003713, -0.016087], [3.826139, 2.208321, -0.016087], [1.254819, 0.724471, 2.01684], [2.548412, 2.96504, 2.01684], [3.842133, 0.724397, 2.01742], [5.096935, 2.942591, 2.079393], [2.548372, 1.471351, 4.163042], [3.822647, 3.678301, 4.162259], [5.096799, 1.471373, 4.16239], [6.370979, 3.678317, 4.16239], [3.84212, 2.218196, 6.309575], [5.096872, 4.39149, 6.309575], [1.25453, 2.21835, 6.309013], [2.548297, 4.414047, 6.24623], [5.096795, 2.942671, 8.361445], [3.826779, 0.733262, 8.338733], [2.548378, 2.947429, 8.337834], [1.270054, 0.733306, 8.337834], [1.275879, 3.677051, 10.402169], [0.001933, 1.470511, 10.402169], [3.821176, 3.67915, 10.403726], [2.54683, 1.47224, 10.393976]]}}], "run_times": ["r²SCAN equation of state in the DFT code (1 atoms): 16 s on 16 vCPUs (Intel Xeon).", "vibrations with the learned potential PET-OMat (108 atoms): 66 s on 16 vCPUs (Intel Xeon).", "search for sites, and vibrations, with the learned potential PET-OMat (108 atoms): 84 s on 16 vCPUs (Intel Xeon).", "r²SCAN relaxation, 4 runs (24 to 108 atoms): 39 to 167 s each on 16 vCPUs (AMD EPYC).", "r²SCAN relaxation, 4 runs (24 atoms): 69 to 523 s each on 60 vCPUs (AMD EPYC, Intel Xeon).", "search for states of lower symmetry with the learned potential PET-OMat (24 atoms): 18 s on 16 vCPUs (Intel Xeon)."]}